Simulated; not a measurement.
{"series": "ZrCl3*, on the clean faces of conductors", "what_changes": "the face", "about": "These values are gathered from the members' own records, and the series may have further members that aren't given here. A pair of members is compared in the methods that have both. The methods disagree on it if two put it in opposite orders, each by more than any stated margin, and it's otherwise too close to tell if one is within that margin. Signs are counted likewise. A percentage is null where the mean size is within the margin. Agreement between methods doesn't show that they're right.", "quantities": [{"quantity": "the energy of ZrCl3(g) → ZrCl3*, in eV", "methods_and_checks": ["Plane-wave PAW DFT. rev-vdW-DF2 made the structures and vibrations, from starts that learned potentials proposed, and r²SCAN+rVV10, optB88-vdW and RPBE are single points on those structures. optB88-vdW is close kin to rev-vdW-DF2, so their agreement shows little, and RPBE has no dispersion, so it binds large fragments too weakly. A star marks what is adsorbed. Each fragment is alone in its cell on a clean face, where a film that grows is crowded and rough. Energies are electronic, with no zero-point energy unless they say so. Against 9 binding energies of H, O and small molecules on Ru, Rh and Ir, derived from measurements, the mean absolute error was 0.33 eV (29% of the mean size) in rev-vdW-DF2, 0.49 (43%) in r²SCAN+rVV10, 0.33 (29%) in optB88-vdW and 0.29 (25%) in RPBE. In rev-vdW-DF2, all of them were too strong. RPBE's error is mostly that of NH₃ and two alkanes, which it binds too weakly or not at all. In rev-vdW-DF2, 7 differences between them of over 0.2 eV (0.61 on average) were 25% off, and 100% had the right sign. So rev-vdW-DF2 missed our pass mark (0.2 eV and 25%, with differences under 50% off and 85% right in sign). Trends between faces are barely tested. No measured case had a halogen, a precursor or a large ligand, or was on Mo or a compound. In all 26 whole reactions that were checked against tabulated enthalpies (of metal halides, carbonyls and RuO₄), all four methods put the way from the gaseous precursor to the film too far uphill, by a mean 1.6 to 1.9 eV a molecule (47% to 57% of the mean size). Their spread doesn't show this error, and how it's shared among the steps is unknown."], "members": [{"member": "D0₂₃-ZrAl₃(110)", "rev-vdW-DF2": -2.95, "r²SCAN+rVV10": -2.94, "optB88-vdW": -2.91, "RPBE": -1.82}, {"member": "ZrSi₂(021)", "rev-vdW-DF2": -3.45, "r²SCAN+rVV10": -3.46, "optB88-vdW": -3.39, "RPBE": -2.07}], "agreement": {"margin": 0.05, "all methods but RPBE": {"on_each_member's_sign": {"agree": 2, "disagree": 0}, "on_each_pair's_order": {"agree": 1, "disagree": 0}}, "all methods": {"on_each_member's_sign": {"agree": 2, "disagree": 0}, "on_each_pair's_order": {"agree": 1, "disagree": 0}}, "r²SCAN+rVV10 against rev-vdW-DF2": {"on_each_member's_sign": {"agree": 2, "disagree": 0}, "on_each_pair's_order": {"agree": 1, "disagree": 0}, "mean_difference": 0.0, "mean_absolute_difference_as_percent_of_the_mean_size": 0.3, "mean_absolute_difference_in_changes_between_members_as_percent_of_their_mean_size": 4.0}, "optB88-vdW against rev-vdW-DF2": {"on_each_member's_sign": {"agree": 2, "disagree": 0}, "on_each_pair's_order": {"agree": 1, "disagree": 0}, "mean_difference": 0.05, "mean_absolute_difference_as_percent_of_the_mean_size": 1.6, "mean_absolute_difference_in_changes_between_members_as_percent_of_their_mean_size": 4.0}, "RPBE against rev-vdW-DF2": {"on_each_member's_sign": {"agree": 2, "disagree": 0}, "on_each_pair's_order": {"agree": 1, "disagree": 0}, "mean_difference": 1.26, "mean_absolute_difference_as_percent_of_the_mean_size": 39.2, "mean_absolute_difference_in_changes_between_members_as_percent_of_their_mean_size": 50.0}}}]}